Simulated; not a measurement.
{"formula": "ErNi4Au", "space_group": "F-43m", "property": "magnetic moments under pressure", "method": {"name": "r²SCAN, from cells of slightly less and more volume with the shape and atoms relaxed, at 0 K", "program": "our DFT code", "known_error": "In our tests of r²SCAN on three strongly magnetic metals, the net moment's fall with pressure was within 12% of the measured one in two of them, but three times too small in YFe₂, and in 29 crystals whose d ln m/d ln V was 1 or more, another meta-GGA found no magnetic order in half, and typically differed by a factor of two in the rest; none of those tests used our PAW files with 4f in the core."}, "notes": ["The values leave out spin–orbit coupling.", "The remaining notes are on the crystal's structure and ground state.", "Er is calculated as trivalent, with its 4f electrons held in the core, so their moment and levels are left out. Its PAW file is pslibrary's, regenerated with an added f projector that was set by agreement with VASP.", "The ground state's values with spin–orbit coupling are our DFT code's without it, plus the changes that VASP finds in r²SCAN, since our DFT code can't add it with our PAW files that hold 4f electrons in the core."], "caution": "The crystal's structure or ground state is in some doubt; see the notes after the results.", "structure": {"cell": {"a": 6.881}, "sites": [["Er", "4a", 0, 0, 0], ["Ni", "16e", 0.6242, 0.6242, 0.6242], ["Au", "4c", 0.25, 0.25, 0.25]], "relaxed_in": "r²SCAN", "starting_structure": "a calculated one from the Materials Project"}, "values": {"log_moment_slope_with_log_volume": 2.22, "hydrostatic_bulk_modulus_GPa": 165}, "ground_state": {"method": "r²SCAN", "program": "our DFT code", "energy_above_hull_meV_per_atom": 12, "magnetic_order_without_4f_moments": "ferromagnetic"}, "notes_on_the_results": {"notes": ["With 2% less and more volume (steps of 0.02 in ln V), and the shape and atoms relaxed, in the same magnetic order, the pressure changes by +3.45 and −3.15 GPa, which is a bulk modulus of 165 GPa.", "The integral of the spin density's size, which is 0.32 μB per atom, changes by −5.11% when squeezed and by +3.78% when stretched, so d ln m/d ln V is 2.22. The net moment changes by −0.061 and +0.041 μB per formula unit.", "The remaining notes are on the crystal's structure and ground state.", "DFT often gives a metal weak moments, outside its 4f shells, that the real one lacks, so this one's may not be real."]}, "run_times": {"this_property": ["Our DFT code, r²SCAN relaxation in a fixed cell, 3 runs (6 atoms, 10×10×10 k-mesh, spin-polarised, 3 steps): 15 to 18 s each on 16 vCPUs (AMD EPYC), summing to 48 s."]}}